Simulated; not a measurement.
{"material": "amorphous Al₂O₃", "defect": "O vacancy", "method": "These results are calculated by density functional theory, in the hybrid HSE06 unless a key names another functional. The film is modelled by 6 periodic cells, with no surface, which were chosen from 8 for a low energy and a wide gap. First the learned potential PET-MAD-S 1.6 quenched them from the melt at about 60 K/ps, with springs to keep hot anions from pairing. r²SCAN then aged each by keeping whichever of over 100 local disturbances lowered it, and r²SCAN+rVV10 relaxed it to zero stress. Plain r²SCAN then relaxed its atoms once more. Each site is a random O atom of a cell. The film only relaxes about the defect, and isn't melted or annealed with it. The search can move the defect by a bond or more, and to another place at each charge. Our plane-wave PAW DFT code relaxed each charge at fixed volume and spin, first in r²SCAN (500 eV) from distorted starts and from the neighbouring charges' structures, and then in HSE06 (450 eV) from the best of those, at the k-point (¼, ¼, ¼), with Γ too for the band edges. Spin–orbit coupling and zero-point motion are left out. Charged cells have Kumagai and Oba's correction, and vertical levels that of Gake et al., both in our own code, with the film's dielectric constants from perturbation theory in r²SCAN, at Γ in one to three of its cells.", "known_error": "In our tests, mostly on vacancies, H and main-group guests in oxides and nitrides, a site's thermodynamic level in HSE06 moved by 0.05 eV in VASP at the same structures (root mean square), by 0.2 in a cell four times as large, and by 0.2 with 60% more starts, which moved a mean of six sites by 0.1. Most hardly moved, and a few by 1 eV or more. Those starts moved HSE06's vertical levels by 0.4 eV, and formation energies in both HSE06 and r²SCAN by 0.2, apart from two sites in Si₃N₄. Where we compared them, HSE06's gaps of such cells lay from about 1.5 eV under measured ones (SiO₂ and AlN) to about 1 over (Nb₂O₅), so whether a level near an edge is in a real film's gap isn't settled.", "check_against_measurements": "In HSE06, eleven vertical levels in amorphous oxides were 0.9 eV from measured absorption, photoemission and detrapping energies (root mean square), which misses our bar of 0.6, though an absorption also has the attraction that these leave out. The error in a change was 1.2 eV, against 2.1 for predicting none. HSE06's thermodynamic levels in two silicate glasses failed against redox potentials in melts: under 80% of pairs were in order, and changes were worse than predicting none. A melt compensates each charge and these cells don't, and the errors follow the defect's charge, by about 1 eV for each unit.", "definitions": "A level is the Fermi level at which two relaxed charges are equal in energy, whatever barrier lies between them. A vertical level keeps the atoms of its first charge, and has no attraction between electron and hole. Each method's edges are its own highest filled and lowest empty levels of the same cell with nothing added. They can be tail states, and they and the film's own traps can lie on the miscoordinated atoms that a fast quench leaves. U is the level at which a charge gains an electron less that at which it loses one. It is given only at sites where every carrier is on or beside the defect, so its mean needn't be the difference of the mean levels. A carrier counts as spread if under about half of it lies in a sphere of 15 atoms' volume. So small a cell can't hold a shallow, hydrogen-like state. A state with no unpaired electron is spin-restricted. Each method has its own state of each charge, which is the lowest that it found, except that one with a spread carrier has to be 0.7 eV lower to count, and one with a carrier trapped elsewhere 0.5 eV. Charges that weren't tried can be lower, as the film itself can trap further carriers. A bond is any contact within 0.45 Å of the covalent radii's sum that no third atom bridges at over 80°. Formation energies have the Fermi level at the method's own valence edge, and exchange atoms with O₂ molecules. They leave out what the glass itself gained, where undoing the defect shows a gain. That as first relaxed is of the vacancy where it was made, with no search. An atom's spin or share is that in its Voronoi cell.", "charges_tried": ["+2", "+1", "0", "−1", "−2"], "site": "11 of 12", "place_angstrom": [3.44, 9.02, 9.66], "bonds_of_the_O_that_was_there_in_r2scan": "Al at 1.75, Al at 1.79, Al at 1.85 Å", "the_host_cells_atoms_by_number_of_bonds_in_r2scan": {"Al": {"4": 24, "5": 18, "6": 2}, "O": {"2": 4, "3": 58, "4": 4}}, "structure_before_relaxing_made_from_the_r2scan_host": {"lattice_angstrom": [[10.76, 0.053, -0.124], [0.053, 10.451, 0.085], [-0.123, 0.085, 10.452]], "positions_angstrom": {"Al1": [5.57, 2.21, 2.63], "Al2": [6.56, 7.58, 10.44], "Al3": [8.26, 2.24, 7.97], "Al4": [1.29, 0.27, 4.81], "Al5": [3.82, 8.8, 1.04], "Al6": [1.55, 2.89, 6.32], "Al7": [9.18, 9.46, 0.87], "Al8": [4.74, 8.93, 8.48], "Al9": [1.46, 7.59, 5.53], "Al10": [5.71, 5.03, 8.74], "Al11": [4.79, 2.95, 6.31], "Al12": [0.52, 2.79, 3.82], "Al13": [7.01, 4.79, 1.19], "Al14": [9.42, 7.19, 7.05], "Al15": [5.37, 8.27, 4.06], "Al16": [2.75, 3.85, 2.06], "Al17": [10.48, 10.25, 8.64], "Al18": [10.44, 5.08, 5.86], "Al19": [2.83, 6.94, 2.74], "Al20": [4.54, 10.47, 5.92], "Al21": [7.46, 10.22, 8.78], "Al22": [10.41, 4.63, 1.31], "Al23": [8.62, 9.51, 6.16], "Al24": [3.4, 6.16, 10.21], "Al25": [3.14, 4.82, 4.74], "Al26": [3.12, 3.59, 9.37], "Al27": [5.78, 2.25, 10.0], "Al28": [2.93, 1.21, 8.31], "Al29": [8.92, 5.18, 9.27], "Al30": [6.13, 7.31, 6.44], "Al31": [8.54, 0.95, 3.16], "Al32": [6.01, 5.14, 3.85], "Al33": [3.06, 6.56, 7.48], "Al34": [6.32, 10.14, 1.97], "Al35": [1.05, 0.19, 1.58], "Al36": [1.97, 8.87, 8.66], "Al37": [7.49, 4.44, 6.65], "Al38": [0.41, 7.01, 9.93], "Al39": [7.26, 1.35, 5.45], "Al40": [3.32, 0.72, 3.01], "Al41": [8.61, 3.69, 3.66], "Al42": [7.81, 7.52, 2.64], "Al43": [0.09, 2.44, 9.64], "Al44": [0.0, 8.19, 3.4], "O45": [5.49, 1.46, 5.67], "O46": [1.37, 1.04, 3.14], "O47": [6.76, 8.82, 3.2], "O48": [6.01, 1.39, 1.1], "O49": [0.59, 1.65, 5.54], "O50": [2.71, 6.13, 5.79], "O51": [1.42, 7.17, 3.69], "O52": [3.29, 5.27, 3.04], "O53": [8.05, 2.66, 6.27], "O54": [7.42, 4.56, 4.71], "O55": [8.45, 0.11, 4.7], "O56": [7.04, 1.45, 9.08], "O57": [8.14, 3.91, 8.41], "O58": [0.55, 8.76, 9.71], "O59": [2.18, 8.19, 7.05], "O60": [5.66, 6.67, 4.78], "O61": [8.12, 8.06, 0.96], "O62": [2.06, 6.72, 9.09], "O63": [5.58, 8.93, 0.88], "O64": [3.78, 5.03, 8.49], "O65": [10.69, 9.37, 1.88], "O66": [9.83, 6.63, 8.74], "O67": [9.94, 9.14, 7.24], "O68": [5.09, 0.41, 3.1], "O69": [5.96, 3.98, 10.24], "O70": [1.73, 2.61, 9.02], "O71": [7.2, 2.04, 3.66], "O72": [0.63, 9.15, 4.82], "O73": [3.06, 0.19, 4.79], "O74": [4.6, 7.49, 7.51], "O75": [3.69, 2.42, 2.53], "O76": [8.96, 9.92, 9.63], "O77": [0.31, 1.04, 0.32], "O78": [9.87, 1.58, 8.32], "O79": [6.56, 5.89, 7.41], "O80": [1.49, 0.12, 8.21], "O81": [6.68, 6.2, 2.35], "O82": [2.82, 10.17, 1.64], "O83": [3.09, 4.43, 0.42], "O84": [3.17, 2.38, 6.88], "O85": [5.46, 9.03, 5.64], "O86": [3.96, 8.22, 3.06], "O87": [7.87, 7.94, 6.38], "O88": [8.11, 0.08, 1.75], "O89": [8.69, 4.37, 1.95], "O90": [10.12, 4.03, 10.1], "O91": [0.2, 6.18, 1.0], "O92": [7.58, 5.92, 10.23], "O93": [5.14, 6.53, 10.01], "O94": [4.21, 10.43, 7.67], "O95": [2.98, 7.2, 1.03], "O96": [8.94, 5.47, 6.64], "O97": [10.19, 4.22, 4.36], "O98": [4.72, 4.14, 5.0], "O99": [0.75, 4.2, 7.04], "O100": [7.59, 0.22, 7.0], "O101": [0.03, 6.78, 6.06], "O102": [9.26, 7.51, 3.5], "O103": [5.93, 3.94, 2.46], "O104": [5.82, 3.59, 7.51], "O105": [4.11, 2.1, 9.4], "O106": [0.99, 3.67, 2.22], "O107": [6.44, 8.82, 8.99], "O108": [2.01, 3.51, 4.68], "O109": [9.7, 2.19, 3.15]}}, "gap_in_hse06_ev": 5.31, "gap_in_r2scan_ev": 4.22, "levels": [{"charges": "+2/+1", "above_valence_edge_in_hse06_ev": 4.26, "below_conduction_edge_in_hse06_ev": 1.06, "above_valence_edge_in_r2scan_ev": 3.33}, {"charges": "+1/0", "above_valence_edge_in_hse06_ev": 2.51, "below_conduction_edge_in_hse06_ev": 2.8, "above_valence_edge_in_r2scan_ev": 1.72}, {"charges": "0/−1", "above_valence_edge_in_hse06_ev": 5.79, "below_conduction_edge_in_hse06_ev": -0.47, "above_valence_edge_in_r2scan_ev": 4.82, "notes_on_hse06": ["Here it lies above the conduction edge, so charge −1 is at best metastable."]}, {"charges": "−1/−2", "above_valence_edge_in_hse06_ev": 4.24, "below_conduction_edge_in_hse06_ev": 1.07, "above_valence_edge_in_r2scan_ev": 3.52}, {"charges": "+2/0", "above_valence_edge_in_hse06_ev": 3.38, "below_conduction_edge_in_hse06_ev": 1.93, "above_valence_edge_in_r2scan_ev": 2.52}, {"charges": "0/−2", "above_valence_edge_in_hse06_ev": 5.01, "below_conduction_edge_in_hse06_ev": 0.3, "above_valence_edge_in_r2scan_ev": 4.17}], "vertical_levels": [{"from_charge": "+1", "to_charge": "+2", "above_valence_edge_in_hse06_ev": 1.0, "below_conduction_edge_in_hse06_ev": 4.32}, {"from_charge": "+1", "to_charge": "0", "above_valence_edge_in_hse06_ev": 4.91, "below_conduction_edge_in_hse06_ev": 0.4}, {"from_charge": "0", "to_charge": "+1", "above_valence_edge_in_hse06_ev": 0.43, "below_conduction_edge_in_hse06_ev": 4.88}, {"from_charge": "−1", "to_charge": "0", "above_valence_edge_in_hse06_ev": 3.57, "below_conduction_edge_in_hse06_ev": 1.74}, {"from_charge": "−1", "to_charge": "−2", "above_valence_edge_in_hse06_ev": 6.54, "below_conduction_edge_in_hse06_ev": -1.22, "notes_on_hse06": ["Here it lies within the conduction band."]}, {"from_charge": "−2", "to_charge": "−1", "above_valence_edge_in_hse06_ev": 2.44, "below_conduction_edge_in_hse06_ev": 2.87}], "u_by_charge_in_hse06_ev": {"+1": -1.74, "0": 3.27, "−1": -1.55}, "neutral_formation_energy_as_first_relaxed_in_hse06_ev": 6.37, "neutral_formation_energy_as_first_relaxed_in_r2scan_ev": 6.67, "states_in_hse06": [{"charge": "+2", "unpaired_electrons": 0, "lowest_of_the_charges_tried_at_fermi_levels": "below 3.38 eV", "formation_energy_in_hse06_ev": -1.09, "formation_energy_in_r2scan_ev": 0.93, "correction_included_in_hse06_ev": 0.34, "O_atoms_that_moved_over_1.2_angstrom_and_may_have_moved_the_defect": 1, "unpaired_electrons_tried_in_either_method": [0], "starts": {"HSE06": 1, "r²SCAN": 10}, "largest_force_ev_per_angstrom": 0.018, "relaxed_positions_of_atoms_that_moved_over_0.15_angstrom": {"Al2": [6.39, 7.92, 10.48], "Al3": [8.19, 2.49, 8.27], "Al4": [1.3, 0.15, 4.6], "Al5": [3.88, 8.61, 1.18], "Al6": [1.56, 2.61, 6.18], "Al9": [1.39, 7.37, 5.43], "Al10": [5.96, 4.98, 8.78], "Al13": [6.78, 4.89, 1.18], "Al17": [10.65, 10.84, 9.28], "Al18": [10.4, 4.82, 5.91], "Al22": [10.39, 4.76, 1.12], "Al24": [3.15, 6.29, 10.16], "Al26": [3.59, 3.65, 9.61], "Al27": [5.81, 2.12, 10.13], "Al29": [9.13, 5.22, 8.79], "Al34": [6.37, 10.19, 2.13], "Al35": [1.17, 0.08, 1.49], "Al36": [0.99, 9.16, 7.77], "Al37": [7.34, 4.46, 6.5], "Al38": [0.37, 7.2, 9.87], "Al39": [7.35, 1.35, 5.61], "Al41": [8.54, 3.72, 3.48], "Al43": [0.39, 3.1, 8.89], "Al44": [0.04, 8.03, 3.21], "O45": [5.56, 1.36, 5.84], "O48": [6.14, 1.41, 1.25], "O49": [0.53, 1.51, 5.32], "O50": [2.65, 5.97, 5.9], "O51": [1.36, 6.92, 3.67], "O53": [8.0, 2.74, 6.52], "O57": [7.82, 4.11, 8.94], "O58": [0.61, 8.93, 9.49], "O59": [2.08, 8.16, 6.89], "O62": [1.83, 6.54, 8.99], "O63": [5.6, 9.08, 1.0], "O64": [4.0, 5.27, 8.75], "O65": [10.76, 9.29, 1.75], "O66": [9.67, 6.87, 8.71], "O67": [10.14, 8.94, 6.92], "O69": [5.63, 3.87, 10.28], "O70": [2.07, 2.82, 9.08], "O71": [7.26, 2.12, 3.78], "O72": [0.71, 9.0, 4.63], "O76": [9.03, 10.05, 9.71], "O77": [0.61, 1.02, 0.23], "O78": [9.85, 1.95, 8.52], "O80": [1.3, 0.43, 8.02], "O82": [2.95, 10.08, 1.61], "O83": [3.14, 4.56, 0.52], "O86": [3.99, 8.07, 3.02], "O89": [8.63, 4.49, 1.75], "O90": [10.35, 4.37, 9.77], "O91": [0.04, 6.39, 0.95], "O92": [6.42, 6.17, 10.21], "O93": [4.11, 7.94, 9.92], "O94": [4.01, 10.29, 7.78], "O95": [2.7, 7.19, 1.1], "O96": [9.02, 5.2, 6.96], "O97": [10.07, 4.1, 4.38], "O99": [0.56, 3.71, 7.14], "O100": [7.75, 0.13, 7.0], "O101": [0.0, 6.49, 6.04], "O105": [4.22, 1.94, 9.43], "O109": [9.66, 2.26, 2.9]}}, {"charge": "+1", "unpaired_electrons": 1, "carriers": "on or beside the defect", "formation_energy_in_hse06_ev": 3.16, "formation_energy_in_r2scan_ev": 4.26, "correction_included_in_hse06_ev": 0.09, "atoms_with_most_spin": [{"atom": "Al8", "spin": 0.49, "from_where_the_vacancy_was_made_angstrom": 1.6, "bonds": "O at 1.76, O at 1.80, O at 1.83 Å"}, {"atom": "Al5", "spin": 0.12, "from_where_the_vacancy_was_made_angstrom": 2.1, "bonds": "O at 1.74, O at 1.76, O at 1.78, O at 1.89 Å"}], "unpaired_electrons_tried_in_either_method": [1], "starts": {"HSE06": 1, "r²SCAN": 22}, "largest_force_ev_per_angstrom": 0.046, "relaxed_positions_of_atoms_that_moved_over_0.15_angstrom": {"Al4": [1.31, 0.19, 4.68], "Al5": [3.9, 8.74, 1.28], "Al6": [1.54, 2.73, 6.24], "Al8": [4.63, 8.89, 8.65], "Al9": [1.43, 7.41, 5.39], "Al17": [10.67, 10.82, 9.27], "Al18": [10.33, 4.91, 5.89], "Al22": [10.44, 4.74, 1.17], "Al29": [8.83, 5.36, 9.1], "Al36": [0.98, 9.1, 7.82], "Al38": [0.45, 7.15, 9.89], "Al43": [0.15, 3.18, 8.84], "Al44": [0.01, 8.07, 3.25], "O49": [0.57, 1.55, 5.42], "O51": [1.39, 7.0, 3.6], "O57": [8.02, 3.94, 8.52], "O58": [0.6, 8.9, 9.53], "O59": [2.07, 8.17, 6.87], "O66": [9.8, 6.82, 8.7], "O67": [10.13, 8.95, 6.95], "O72": [0.71, 9.04, 4.65], "O77": [0.48, 0.98, 0.3], "O78": [9.86, 1.84, 8.42], "O80": [1.33, 0.34, 8.05], "O90": [10.22, 4.37, 9.87], "O91": [0.22, 6.35, 1.0], "O94": [4.09, 10.36, 7.76], "O96": [8.94, 5.39, 6.82], "O99": [0.48, 3.82, 7.15], "O100": [7.74, 0.18, 7.03], "O101": [0.04, 6.55, 6.0]}}, {"charge": "0", "unpaired_electrons": 0, "carriers": "on or beside the defect", "lowest_of_the_charges_tried_at_fermi_levels": "above 3.38 eV and below 5.01 eV", "formation_energy_in_hse06_ev": 5.68, "formation_energy_in_r2scan_ev": 5.98, "O_atoms_that_moved_over_1.2_angstrom_and_may_have_moved_the_defect": 1, "shortest_new_or_shortened_unbridged_contacts_between_the_films_cations": ["Al15–Al19 at 2.63 Å"], "other_minima": [{"uncorrected_energy_over_this_in_hse06_ev": 0.69, "unpaired_electrons": 0}], "unpaired_electrons_tried_in_either_method": [0, 2], "starts": {"HSE06": 2, "r²SCAN": 36}, "largest_force_ev_per_angstrom": 0.023, "relaxed_positions_of_atoms_that_moved_over_0.15_angstrom": {"Al5": [3.8, 8.9, 0.82], "Al15": [5.2, 8.15, 4.06], "Al19": [3.09, 7.08, 2.91], "O47": [6.63, 8.77, 3.22], "O86": [3.56, 8.96, -0.91], "O95": [3.14, 7.29, 1.15]}}, {"charge": "−1", "unpaired_electrons": 1, "carriers": "on or beside the defect", "formation_energy_in_hse06_ev": 11.46, "formation_energy_in_r2scan_ev": 10.8, "correction_included_in_hse06_ev": 0.29, "shortest_new_or_shortened_unbridged_contacts_between_the_films_cations": ["Al8–Al36 at 2.61 Å", "Al5–Al8 at 2.64 Å", "Al5–Al36 at 2.67 Å"], "atoms_with_most_spin": [{"atom": "Al5", "spin": 0.21, "from_where_the_vacancy_was_made_angstrom": 1.3, "bonds": "O at 1.75, O at 1.79, O at 1.89, Al at 2.64, Al at 2.67 Å"}, {"atom": "Al28", "spin": 0.18, "from_where_the_vacancy_was_made_angstrom": 2.9, "bonds": "O at 1.85, O at 1.86, O at 1.94, O at 1.95, O at 1.95 Å"}, {"atom": "Al8", "spin": 0.15, "from_where_the_vacancy_was_made_angstrom": 1.6, "bonds": "O at 1.81, O at 1.83, O at 1.86, Al at 2.61, Al at 2.64 Å"}], "other_minima": [{"uncorrected_energy_over_this_in_hse06_ev": -0.25, "unpaired_electrons": 1, "carriers": "some trapped elsewhere in the film"}], "unpaired_electrons_tried_in_either_method": [1], "starts": {"HSE06": 2, "r²SCAN": 32}, "largest_force_ev_per_angstrom": 0.021, "relaxed_positions_of_atoms_that_moved_over_0.15_angstrom": {"Al2": [6.87, 7.33, 10.11], "Al5": [3.48, 9.22, 0.48], "Al8": [4.72, 8.8, 8.73], "Al15": [5.19, 8.26, 4.15], "Al19": [2.71, 7.07, 2.75], "Al24": [3.49, 6.32, 10.29], "Al28": [2.93, 1.19, 8.47], "Al29": [9.04, 5.12, 9.0], "Al34": [6.07, 10.23, 1.81], "Al36": [2.13, 9.02, 8.58], "Al42": [7.6, 7.63, 2.56], "O47": [6.28, 8.74, 2.88], "O48": [6.03, 1.55, 1.12], "O51": [1.17, 7.09, 3.59], "O55": [8.29, 0.07, 4.66], "O58": [0.66, 8.79, 9.6], "O61": [7.98, 8.09, 0.87], "O63": [5.21, 9.49, 0.44], "O77": [0.23, 1.13, 0.43], "O80": [1.45, 0.18, 8.0], "O82": [2.7, 10.16, 1.79], "O86": [3.53, 8.13, 3.81], "O88": [7.95, 0.02, 1.76], "O92": [7.8, 5.82, 10.17], "O94": [4.22, 10.33, 7.81], "O95": [3.13, 7.46, 1.08], "O96": [9.02, 5.4, 6.84], "O102": [9.01, 7.84, 3.48], "O107": [6.55, 8.68, 8.9]}}, {"charge": "−2", "unpaired_electrons": 0, "carriers": "on or beside the defect", "lowest_of_the_charges_tried_at_fermi_levels": "above 5.01 eV", "formation_energy_in_hse06_ev": 15.7, "formation_energy_in_r2scan_ev": 14.31, "correction_included_in_hse06_ev": 0.91, "O_atoms_that_moved_over_1.2_angstrom_and_may_have_moved_the_defect": 1, "shortest_new_or_shortened_unbridged_contacts_between_the_films_cations": ["Al8–Al36 at 2.56 Å", "Al15–Al19 at 2.58 Å", "Al5–Al8 at 2.76 Å"], "unpaired_electrons_tried_in_either_method": [0], "starts": {"HSE06": 1, "r²SCAN": 29}, "largest_force_ev_per_angstrom": 0.034, "relaxed_positions_of_atoms_that_moved_over_0.15_angstrom": {"Al2": [6.84, 7.37, 10.19], "Al4": [1.3, 0.15, 5.69], "Al5": [3.53, 9.28, 0.56], "Al8": [4.69, 8.69, 8.67], "Al15": [5.11, 8.19, 4.04], "Al16": [2.73, 4.01, 2.06], "Al17": [10.42, 10.14, 8.48], "Al19": [3.01, 7.26, 2.86], "Al23": [8.47, 9.47, 6.11], "Al24": [3.46, 6.42, 10.32], "Al28": [2.99, 1.23, 8.51], "Al29": [9.03, 5.14, 9.07], "Al34": [6.08, 10.26, 1.93], "Al35": [1.0, 0.33, 1.68], "Al36": [2.17, 9.16, 8.56], "Al40": [3.15, 0.84, 3.18], "Al42": [7.69, 7.67, 2.62], "Al44": [-0.02, 8.4, 3.5], "O46": [1.38, 1.28, 3.11], "O47": [6.41, 8.8, 3.01], "O48": [6.0, 1.56, 1.17], "O51": [1.43, 7.37, 3.65], "O52": [3.24, 5.44, 3.03], "O55": [8.28, 0.09, 4.68], "O58": [0.64, 8.8, 9.47], "O62": [2.06, 6.51, 9.15], "O63": [5.25, 9.49, 0.6], "O65": [10.62, 9.5, 1.91], "O67": [9.82, 9.09, 7.14], "O68": [4.94, 0.55, 3.15], "O72": [0.62, 9.23, 4.98], "O73": [2.98, 0.22, 4.99], "O75": [3.64, 2.57, 2.57], "O77": [0.19, 1.14, 0.44], "O80": [1.36, 0.12, 7.54], "O82": [2.7, 10.08, 1.96], "O83": [3.18, 4.6, 0.44], "O86": [2.75, 10.38, -0.62], "O92": [7.79, 5.87, 10.2], "O94": [4.21, 10.3, 7.78], "O95": [3.11, 7.53, 1.1], "O102": [9.15, 7.86, 3.48], "O105": [4.19, 2.31, 9.39], "O107": [6.51, 8.67, 8.94]}}]}